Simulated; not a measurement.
{"property": "adsorption energy", "adsorbate": "InCl3", "adsorbate_name": "indium trichloride", "adsorbate_formula": "Cl3In", "surface": "Ru(0001), with a full layer of H in fcc hollows", "series": ["Adsorption of the compounds MCl3 on Ru(0001), with a full layer of H in fcc hollows, changing the central atom M", "Adsorption of InCl3 on Ru(0001), changing how the surface is ended"], "definition": "The energy of the slab with one adsorbate, less those of the relaxed clean slab and the free adsorbate, so that a negative one means binding. It has no zero-point, thermal or spin–orbit term.", "method": "Plane-wave PAW DFT, with a dipole correction and Gaussian smearing of 0.2 eV, extrapolated to none. r²SCAN+rVV10 relaxed the slabs at a cutoff of 570 eV with a shifted 2×2 mesh, and their energies are single points with a shifted 3×3 mesh. rev-vdW-DF2 and vdW-DF2 each relaxed the lowest structure and its references again, with no search of its own (so a looser form may be lower in it) and with the slab scaled to its own lattice, at 510 eV (570 for vdW-DF2). The free adsorbate is in a box, at Γ with 0.01 eV of smearing. The DFT code's cutoffs are the middle of a smooth edge, and its single points have its search for lower electronic states. The slab's runs have no spin.", "slab": "The slab was cut from the bulk crystal, with 4 atomic layers. The lowest 2 are held at the bulk's places. Its cell has 64 Ru and 16 H, and one adsorbate on one side, which is 0.99 per nm².", "search": "The learned potential PET-MAD with D3 and another learned potential proposed poses from 208 starts and 48 further moves. DFT took a few steps in 10 trials, and went on to relax 4. The search was for the whole molecule, and didn't look for its reactions, whose products may lie much lower. Starts were put in contact, so a barrier may lie between the gas and a structure here.", "known_errors": "This sort of face wasn't checked against measurements. On others r²SCAN+rVV10 mostly bound small adsorbates too strongly, with mean errors of 23% for atoms, radicals and CO on bare metals, 31% for other molecules there and 41% on bare conducting compounds. Against the RPA on its own structures, on Cu, Ru, Mo and TiN, r²SCAN+rVV10 bound molecules more strongly by 0.42 eV on average (44%, in 38 cases), and atoms and radicals by 0.45 eV (12%, in 17). rev-vdW-DF2 did so by 21% and 13%. In 70 random cases, two searches that were at least as thorough as this one differed by over 0.05 eV in five (by up to 1.2 eV, or about 50%), and in a sixth only one of them found a minimum with the molecule whole. So a lower structure is missed in a few per cent or more. In 25 cases, 1.3 to 2 times the area moved the energy by 0.02 eV on average (1%), and 0.19 at most. On ten metallic faces two more held layers moved CO's and O's energies by 0.06 eV on average (2%), and by 0.13 at most.", "notes": ["The energies count from a single molecule, but its vapour can be largely dimers or larger clusters, from which it would bind less strongly."], "adsorption_energy_eV": {"r²SCAN+rVV10": -1.06, "rev-vdW-DF2": -0.83, "vdW-DF2": -0.66}, "agreement": "The 3 functionals agree on the sign. They span 0.40 eV, or 38% of r²SCAN+rVV10's value.", "log10_of_the_desorption_rate_per_s": {"about": "Only an estimate, which takes the binding energy for the barrier. Its prefactor of 1e16 per second is assumed, and could be off by two or three powers of ten. Each 0.1 eV of error in the energy is about another, and r²SCAN+rVV10 mostly binds too strongly, so the true rate is probably higher, and may lie outside the range. A reaction may come first.", "150 °C": {"r²SCAN+rVV10": 3, "range_over_the_functionals": [3, 8]}, "300 °C": {"r²SCAN+rVV10": 7, "range_over_the_functionals": [7, 10]}}, "in_r²SCAN+rVV10": {"geometry": {"about": "A bond here is a distance within 0.4 Å of the sum of two covalent radii, or 0.3 Å with H.", "binding": "Its In is bonded to 1 Ru of the surface.", "bonds_to_the_surface": {"adsorbate In (which had bonds to 3 Cl) to surface Ru (which had 3 H among its neighbours)": {"ang": [2.9], "bond_index_ICOBI": [0.26]}}, "height_of_its_lowest_In_over_the_outermost_Ru_ang": 2.96, "its_most_changed_bonds_free_and_adsorbed_ang": {"In–Cl": [[2.298, 2.365], [2.298, 2.362], [2.298, 2.362]]}, "angles_free_and_adsorbed_deg": {"at its bonded In": [[120.0, 120.0, 120.0], [113.8, 114.0, 114.0]]}, "largest_move_in_the_slab_but_for_H_ang": {"Ru": 0.07}, "shortest_distance_to_its_periodic_images_ang": 7.41}, "parts_of_the_energy_eV": {"straining_the_slab": 0.09, "straining_the_adsorbate": 0.4, "joining_the_two_in_those_shapes": -1.55}, "rVV10's_term_within_the_whole_eV": -0.52, "bader_charges_e": {"net_on_the_adsorbate's_atoms": -0.22, "at_its_closest_bonds_before_and_after": {"adsorbate In (which had bonds to 3 Cl)": [1.62, 1.54], "surface Ru (which had 3 H among its neighbours)": [0.21, 0.09]}}, "dipole_of_the_free_adsorbate_debye": 0.0, "work_function_clean_and_covered_eV": [5.08, 6.4], "d_band_centre_of_the_clean_site_from_the_fermi_level_eV": {"Ru": -1.82}, "vibrations": {"about": "Harmonic and unscaled. The slab is fixed but for atoms bonded to the adsorbate (unless 6.5 or more times as heavy as their partner), so some modes are partly the slab's. The zero-point change is with all of it fixed. The adsorbed list has only modes with over 12% of their kinetic energy on the adsorbate, so it may lack the In–Ru stretching against the surface, in which mostly the slab's lighter atom moves. Modes against the surface are rough, and those under 100 cm⁻¹ aren't listed.", "free_per_cm": [392, 392, 344], "adsorbed_per_cm": [339, 337, 307, 123], "change_of_zero_point_energy_on_adsorption_eV": 0.01}, "other_relaxed_structures": [{"binding": "Its In is bonded to 1 Ru of the surface; 1 of its Cl is bonded to 3 Ru of the surface. Within the slab 3 Ru–H bonds formed.", "closest_bonds": ["adsorbate In (which had bonds to 3 Cl) to surface Ru (which had 3 H among its neighbours), 2.71 Å", "adsorbate Cl (which had bonds to 1 In) to surface Ru (which had 3 H among its neighbours), 2.60 Å"], "energy_from_the_same_zero_eV": -0.68}], "structure": {"about": "In Å, from the slab's nearest atom, with z along the outward normal.", "cell_ang": [[10.788, 0.0, 0.0], [-5.394, 9.343, 0.0], [0.0, 0.0, 28.0]], "adsorbate": ["In 1.34 0.69 1.95", "Cl 3.62 0.87 2.55", "Cl 0.35 -1.38 2.53", "Cl 0.04 2.57 2.55"], "nearest_atoms_of_the_slab": ["H 0.00 0.00 0.00", "H 2.62 -0.11 0.00", "H 1.39 2.21 0.00", "Ru 1.34 0.70 -0.95", "H 1.38 -2.45 0.01", "H -1.40 2.24 0.00", "H 4.05 2.30 0.01", "H -1.38 -2.44 0.03", "H 5.41 -0.09 0.02", "H -0.01 4.62 0.02", "Ru -0.02 -1.65 -1.01", "Ru 4.05 0.70 -1.02", "Ru -0.02 3.05 -1.02"]}}, "as_the_other_functionals_relaxed_it": {"rev-vdW-DF2": {"lattice_longer_by_percent": 0.5, "bond_from_its_In_to_Ru_ang": 2.94}, "vdW-DF2": {"lattice_longer_by_percent": 3.6, "bond_from_its_In_to_Ru_ang": 3.14}}, "orbital_levels_from_the_vacuum_eV": {"about": "An empty level within 1.2 eV of the vacuum is left out.", "r²SCAN+rVV10": {"free_adsorbate": {"highest_filled": -8.33, "lowest_empty": -3.54}}}, "runs_below": "They are those on the slab with its adsorbate, and any that ran out of memory. The references' had like inputs, and are left out with their warnings. The first steps were stopped after six on purpose, which the DFT code can call a failure.", "run_times": ["relaxations with a learned potential, and not DFT (84 atoms): 18 s on one shared H100.", "search for poses with the learned potential PET-MAD-S 1.6.0 and D3 (84 atoms): 461 s on 16 vCPUs (Intel Xeon).", "r²SCAN+rVV10 first steps from several poses in the DFT code, 3 runs (84 atoms): 432 to 1,602 s each on 8 vCPUs (AMD EPYC, Intel Xeon).", "r²SCAN+rVV10 relaxation, 3 runs (84 atoms): 78 to 232 s each on 8 vCPUs (AMD EPYC).", "r²SCAN+rVV10 forces at displaced structures, for vibrations, in the DFT code (84 atoms): 3,450 s on 8 vCPUs (Intel Xeon).", "r²SCAN+rVV10 single point, 2 runs (84 atoms): 404 to 1,376 s each on 8 vCPUs (AMD EPYC, Intel Xeon).", "rev-vdW-DF2 relaxation (84 atoms): 158 s on 8 vCPUs (AMD EPYC).", "rev-vdW-DF2 single point (84 atoms): 103 s on 8 vCPUs (AMD EPYC).", "vdW-DF2 relaxation (84 atoms): 237 s on 8 vCPUs (AMD EPYC).", "vdW-DF2 single point (84 atoms): 177 s on 8 vCPUs (Intel Xeon)."]}